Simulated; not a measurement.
{"formula": "AgAuSe", "space_group": "Cc", "property": "refractive index and optical absorption", "method": {"name": "r²SCAN+rVV10 by independent particles, moved to HSE06's gap, without excitons, local fields, phonons or spin–orbit coupling", "program": "dft", "known_error": "In our tests on 54 crystals with direct gaps over 1.2 eV, it missed the refractive index measured below the gap by 3% on average, while Abbe numbers were about a quarter too high, and absorption near the edge was often only half the measured."}, "notes": ["If p, d or f levels of Au form a band edge, spin–orbit coupling mixes them, which can shrink the spread between polarisations.", "The onsets share the error of HSE06's gap. In our tests on 80 compounds of Cu or Ag, HSE06 missed the measured gap by 0.35 eV on average, and was usually too narrow.", "Coordinates of k are in the reciprocal axes of the conventional cell.", "The remaining notes are on the crystal's structure and ground state.", "r²SCAN+rVV10 puts Cu's and Ag's filled d levels too high, so such a compound's gap is typically 0.6 to 1.1 eV too narrow, and can close."], "caution": "Some of these results are doubtful; see the notes after them.", "structure": {"cell": {"a": 8.427, "b": 5.039, "c": 7.043, "beta": 97.39}, "sites": [["Ag", "4a", 0, 0.2031, 0], ["Au", "4a", 0.198, 0.4975, 0.285], ["Se", "4a", 0.2122, 0.1683, 0.5394]], "relaxed_in": "r²SCAN+rVV10", "starting_structure": "a calculated one from the Alexandria database"}, "values": {"refractive_index_at_long_wavelengths": 2.93, "electronic_permittivity": 8.6, "refractive_index_at_589_nm": 3.53, "refractive_index_at_589_nm_by_polarisation": {"nearly perpendicular to the bc plane": 3.33, "at 7° from c": 3.45, "along b": 3.78}, "birefringence_at_long_wavelengths": 0.216, "birefringence_at_589_nm": 0.447, "abbe_number": null, "onset_of_direct_absorption_at_1_per_μm_eV": 2.04, "onset_above_band_gap_eV": 0.28, "onset_of_direct_absorption_at_10_per_μm_eV": 2.51, "direct_absorption_at_589_nm_per_μm": 2.7, "efficiency_of_an_ideal_solar_cell_0.5_μm_thick_by_direct_absorption_percent": 17.9}, "ground_state": {"method": "r²SCAN+rVV10", "program": "dft", "energy_above_hull_meV_per_atom": 78, "magnetic_order": "none"}, "notes_on_the_results": {"notes": ["Every transition is moved up by 0.53 eV, which makes the least direct gap 2.04 eV, as in HSE06. The band gap in HSE06 is 1.76 eV, and without phonons nothing is absorbed between the two.", "The transition across r²SCAN+rVV10's least direct gap, at a point near k = (0.12, 0.12, 0), is allowed: its Kane energy 2|p|²/m is 1.16 eV, as a mean over polarisations.", "Some polarisation reaches 1 per μm at 2.04 eV, and at 2.22 eV all of them do, a spread of 0.18 eV. The first polarisation lies along b and the last at 7° from c, 90° apart.", "Up to 9 eV, the mean ε₂, smoothed by 0.1 eV, has a peak of 13 at 3.7 eV.", "Light of 589 nm lies above the direct gap, so the index there is the real part of a complex one, which we haven't tested and which can change fast with the wavelength. The mean index rises by 0.5232 from 656 to 486 nm, for an Abbe number of 4.8, which doesn't count, since the crystal absorbs at or near those wavelengths.", "Sunlight (AM1.5G) offers 20.6 mA/cm² above the band gap of 1.76 eV, of which a film 500 nm thick on a mirror, with no reflection at its front, absorbs 13.4 by direct transitions. With only the radiative loss of a perfect absorber with that gap, a film's efficiency would be 17.9%.", "Spin–orbit coupling, which is left out, narrows the least direct gap by 0.07 eV, and may move the onsets by as much.", "The remaining notes are on the crystal's structure and ground state.", "Another structure of this formula, one from Alexandria in space group C2/m, lies 57 meV per atom below the crystal."]}, "run_times": {"this_property": ["HSE06 single point with band energies (6 atoms, 147 k-points, bands at 9 k-points): 34 s on 16 vCPUs (AMD EPYC).", "r²SCAN+rVV10 single point with independent-particle optics (6 atoms, 120 k-points, 60-point k-mesh for the optics, 82 bands, k·p interpolation between the k-points): 44 s on 4 vCPUs (AMD EPYC).", "r²SCAN+rVV10 single point with independent-particle optics (6 atoms, 120 k-points, 1 k-point for the optics, 12 empty bands): 27 s on 4 vCPUs (AMD EPYC).", "Together these used 14 vCPU-minutes."]}}